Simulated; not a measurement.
{"formula": "VS2", "space_group": "R-3m", "property": "orbital make-up of the electronic states", "method": {"name": "r²SCAN+rVV10, with Löwdin's projections of the states", "program": "our DFT code", "known_error": "In our tests on 61 crystals, our DFT code and VASP agreed within 0.05 eV on a centre and 1 point on a share nine times in ten, but another choice of orbitals often changes a share by 10 to 60% of itself, and typically moves a centre by 0.1 eV, or by 0.3 for an early metal's d and 0.7 for a metal's p."}, "notes": ["Our DFT code projects the states on free atoms' orbitals, made orthogonal by Löwdin's method, and our own script averages over energy, so counts and shares are approximate.", "A shell's centre is the mean energy of the middle 80% of its filled states, over all its element's atoms, and its marks are the means around their 10% and 90% points. Its count includes its share of the bonds, so a formally empty shell has one too.", "Energies are from the Fermi level, and states are counted down to −17 eV. A shell may have gaps between its marks, so its centre is a mean and needn't be a level. Weight in a distant band can pull a mark far out, and the centre too.", "Densities of states are of both spins, and are converged to about 5%, except beside narrow peaks and in dips. Those at the Fermi level are averaged over about 0.1 eV, so beside a steep edge they take in its tail.", "The rest of the states lies in shells that aren't named, such as most elements' outer s, or in no orbital, as between the atoms. Most metals' empty p shells aren't projected on, so their neighbours' counts and shares take in part of that weight.", "The remaining notes are on the crystal's structure and ground state.", "r²SCAN+rVV10 can give a metal moments that are too large, or that the real one lacks, and can choose the wrong order."], "caution": "The crystal's structure or ground state is in some doubt; see the notes after the results.", "values": {"filled_shells": {"V 3d": {"electrons_per_atom": 3.7, "centre_eV": -2.98, "lower_mark_eV": -6.9, "upper_mark_eV": -0.6}, "S 3p": {"electrons_per_atom": 4.4, "centre_eV": -3.5, "lower_mark_eV": -5.5, "upper_mark_eV": -1.5}}, "states_at_the_fermi_level_per_eV_per_atom": 0.16, "mean_states_per_eV_per_atom_in_ranges_from_the_fermi_level": {"−1.5 to 0 eV": 0.38, "−0.3 to 0 eV": 0.24, "0 to 0.3 eV": 0.56, "0 to 1.5 eV": 0.71}, "shares_at_the_fermi_level_percent": {"V 3d": 81, "S 3p": 16, "the rest": 3}, "states_at_the_fermi_level_per_eV_per_atom_of_its_element": {"V 3d": 0.38, "S 3p": 0.039}}, "structure": {"cell": {"a": 3.252, "c": 35.063}, "sites": [["V", "6c", 0, 0, 0.082], ["S", "6c", 0, 0, 0.2107], ["S", "6c", 0, 0, 0.3748]], "relaxed_in": "r²SCAN+rVV10", "starting_structure": "a calculated one from the Open Quantum Materials Database"}, "ground_state": {"method": "r²SCAN+rVV10", "program": "our DFT code", "energy_above_hull_meV_per_atom": 31, "magnetic_order": "ferromagnetic", "kind_of_order_is_decided_in_this_method": false}, "notes_on_the_results": {"notes": ["Within 1.5 eV of the Fermi level the density of states, per eV and atom and averaged over about 0.1 eV, is highest (1.42) at +0.50 eV. It stays above half of that from +0.18 to +0.93 eV. Within 1.5 eV of the Fermi level it is lowest (0.16) at the Fermi level.", "The remaining notes are on the crystal's structure and ground state.", "Another structure of this formula, one from the Materials Project in space group P6_3/mmc, lies 17 meV per atom below the crystal.", "The magnetic order is undecided, since the lowest states are too close to rank with confidence.", "The V ions lie on a symmetry axis and, by a rough count from the net moment, may have their d level partly filled, and no run started from a Jahn–Teller distortion that alternates from ion to ion. So r²SCAN+rVV10 could have missed a gap that needs such a distortion, or an order of the orbitals or charges.", "The ground state's bands, in r²SCAN+rVV10, touch or overlap only slightly, and that functional can close a real gap."]}, "run_times": {"this_property": ["Our DFT code, r²SCAN+rVV10 single point with density of states (6 atoms, 13×13×13 k-mesh, 23×23×23 k-mesh for the density of states, spin-polarised): 62 s on 16 vCPUs (Intel Xeon)."]}}